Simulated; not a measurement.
{"formula": "Sr2CuTiSe5", "space_group": "Cmc2_1", "property": "relaxed structure and formation energy", "method": {"name": "r²SCAN", "program": "dft", "known_error": "On compounds other than oxides and halides in our tests, it missed measured formation enthalpies by 0.06 eV per atom and volumes by 1.6% on average. Its competing phases and elements may have used any of our builds. Put on one zero, their energies agreed within 0.13 meV per atom in nine of ten, but about one magnetic run in fifty ended in another state."}, "notes": ["A learned potential took the relaxation's first steps, and DFT finished it. No distortion of lower symmetry was looked for, except any that an order of spins or orbitals brings, so the crystal may be unstable against one.", "The hull is built from a list of measured and predicted phases of these elements, in the same method. Most of those were relaxed by a learned potential and then loosely by DFT, which in a few left the potential's cell as it was.", "In our tests the cohesive energies of 22 transition metals missed by 0.4 eV per atom on average, and a compound carries its elements' errors in proportion.", "The states at the Fermi level are averaged over about 0.1 eV.", "A label such as Sr1 counts that element's sites, in the structure's order.", "Our list of phases has no other structure of this formula, so none was compared."], "values": {"formation_energy_eV_per_atom": -1.455, "energy_above_hull_meV_per_atom": 79, "cohesive_energy_eV_per_atom": 4.21, "band_gap_eV": 0.0, "states_at_fermi_level_per_eV_per_atom": 0.45, "unenhanced_sommerfeld_coefficient_mJ_per_K2_per_mol_of_atoms": 1.06, "density_g_per_cm3": 5.16, "volume_Å3_per_atom": 24.38, "magnetic_order": "none", "dimensions_of_bonding": 3, "is_polar": true, "nearest_neighbours_Å": {"Cu–Se": 2.36, "Ti–Se": 2.57, "Sr–Se": 3.04}, "neighbours": {"Sr1": "8 Se (7 at 3.04 to 3.28 and 1 at 3.70 Å) [1 more Se at 4.21 Å]", "Sr2": "8 Se at 3.06 to 3.69 Å and 2 Cu at 3.70 Å", "Cu": "4 Se (1 at 2.36, 2 at 2.37 and 1 at 2.43 Å) and 2 Ti at 3.19 Å [CuSe₄ tetrahedron, angles 104 to 114°]", "Ti": "6 Se at 2.57 to 2.65 Å and 2 Cu at 3.19 Å [TiSe₆ octahedron, angles 84 to 97°]", "Se1": "2 Cu at 2.37 Å, 1 Ti at 2.57 Å and 2 Sr at 3.69 and 3.70 Å", "Se2": "2 Ti at 2.62 Å (97° apart) and 3 Sr (1 at 3.18 and 2 at 3.20 Å)", "Se3": "1 Cu at 2.43 Å, 2 Ti at 2.65 Å and 3 Sr (1 at 3.28 and 2 at 3.33 Å)", "Se4": "1 Ti at 2.60 Å and 4 Sr (2 at 3.07 and 2 at 3.11 Å)", "Se5": "1 Cu at 2.36 Å and 4 Sr (2 at 3.04 and 2 at 3.06 Å)"}, "shortest_distances_of_other_pairs_Å": {"Sr–Sr": 3.93, "Cu–Cu": 3.93, "Ti–Ti": 3.93, "Sr–Ti": 4.0}, "lowest_mixture_of_other_formulas": [{"formula": "SrSe", "space_group": "Fm-3m", "share_of_atoms": 0.444, "formation_energy_eV_per_atom": -2.376, "structure_is_from": "the Materials Project"}, {"formula": "Cu3TiSe4", "space_group": "P-43m", "share_of_atoms": 0.296, "formation_energy_eV_per_atom": -0.641, "structure_is_from": "OQMD"}, {"formula": "TiSe2", "space_group": "P-3m1", "share_of_atoms": 0.222, "formation_energy_eV_per_atom": -1.297, "structure_is_from": "the Materials Project"}, {"formula": "Se", "share_of_atoms": 0.037}], "energy_above_that_mixture_meV_per_atom": 79}, "structure": {"cell": {"a": 3.925, "b": 18.046, "c": 12.389}, "sites": [["Sr", "4a", 0, 0.1227, 0], ["Sr", "4a", 0, 0.1192, 0.3694], ["Cu", "4a", 0, 0.4288, 0.1125], ["Ti", "4a", 0, 0.198, 0.6966], ["Se", "4a", 0, 0.0565, 0.7172], ["Se", "4a", 0, 0.2939, 0.3365], ["Se", "4a", 0, 0.3005, 0.0526], ["Se", "4a", 0, 0.3418, 0.6874], ["Se", "4a", 0, 0.4981, 0.9512]], "relaxed_in": "r²SCAN", "before_relaxation": {"source": "a calculated one from the Alexandria database", "space_group": "Cmc2_1", "cell": {"a": 3.937, "b": 18.205, "c": 12.413}, "sites": [["Sr", "4a", 0, 0.1213, 0], ["Sr", "4a", 0, 0.1207, 0.3694], ["Cu", "4a", 0, 0.4275, 0.112], ["Ti", "4a", 0, 0.1948, 0.6967], ["Se", "4a", 0, 0.0556, 0.7193], ["Se", "4a", 0, 0.2948, 0.337], ["Se", "4a", 0, 0.3, 0.0522], ["Se", "4a", 0, 0.3397, 0.687], ["Se", "4a", 0, 0.4973, 0.9492]]}}, "notes_on_the_results": {"notes": ["Through its 8 Se, Sr1 shares faces with 3 Sr and 1 Ti, edges with 3 Sr and 2 Ti, and corners with 4 Sr, 5 Cu and 2 Ti. Through its 8 Se, Sr2 shares faces with 3 Sr, edges with 3 Sr, 2 Cu and 3 Ti, and corners with 4 Sr, 2 Cu and 3 Ti. Through its 4 Se, Cu shares edges with 2 Sr and 2 Ti, and corners with 7 Sr and 2 Cu (Cu–Se–Cu 112°). Through its 6 Se, Ti shares a face with 1 Sr, edges with 5 Sr, 2 Cu and 2 Ti, and corners with 5 Sr.", "The formation energy is relative to fcc Sr (ferromagnetic in r²SCAN, unlike the real metal; the moments lower that metal by about 8 meV per Sr atom), fcc Cu, ω-Ti (lower in r²SCAN than its usual form) and trigonal Se.", "No lower state came from starting with parallel or opposed spins."]}, "run_times": {"relaxation_and_ground_state": ["The learned potential PET-MAD, first guess at the structure, which DFT may not use (18 atoms): 14 s on 4 vCPUs (AMD EPYC).", "r²SCAN single point, 2 runs (18 atoms): 27 s (80 k-points, light settings) and 53 s (24 k-points, spin-polarised) on 4 vCPUs (AMD EPYC).", "r²SCAN single point, 9 runs: from 16 s (18 atoms, 240 k-points) to 63 s (36 atoms, 40 k-points, spin-polarised, light settings) on 16 vCPUs (AMD EPYC), summing to 5.8 min.", "r²SCAN relaxation (18 atoms, 80 k-points, 6 steps): 37 s on 16 vCPUs (AMD EPYC).", "r²SCAN single point with band energies (18 atoms, 120 k-points, bands at 118 k-points): 50 s on 16 vCPUs (AMD EPYC).", "Together these used 2.1 vCPU-hours."]}}